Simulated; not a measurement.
{"formula": "K2PuSnS4", "space_group": "P2/m", "property": "effective masses", "method": {"name": "r²SCAN+rVV10 without spin–orbit coupling or phonons, as the bare bands' conductivity masses, averaged over each edge's carriers at 300 K", "program": "The DFT code and BoltzTraP2 26.3.1", "known_error": "We have no test on magnets or on bands as narrow as its electrons', whose masses depend strongly on the functional, and whose real carriers often hop as small polarons."}, "notes": ["A carrier's mass is the harmonic mean over directions.", "The distance to the next band is the least at one k-point, among the states within 0.1 eV of the edge.", "The moments are held in their order, which a real crystal may have lost at 300 K. Another order, even of nearly the same energy, can halve or double a heavy mass.", "Values are capped at 50 mₑ. A heavier mass is only rough, and the interpolation's noise can make it far too light.", "In reality an actinide's 5f bands are much changed by spin–orbit coupling and by correlation, which are left out, so the figures for any edge that is made of them are only a rough guide.", "The remaining notes are on the crystal's structure and ground state.", "A partly filled 5f shell has several states in r²SCAN, and a calculation can end in one that is up to 0.1 eV per atom above the lowest, with another gap and another ranking of the magnetic orders.", "r²SCAN puts the filled 5f levels of plutonium too high and the empty ones too low, so the real gap may be much wider than r²SCAN's.", "r²SCAN+rVV10 can choose the wrong magnetic order, or give one to a crystal that really has none."], "caution": "Some of these results are doubtful; see the notes after them.", "structure": {"cell": {"a": 7.19, "b": 4.1, "c": 7.513, "beta": 107.93}, "sites": [["K", "1a", 0, 0, 0], ["K", "1e", 0.5, 0.5, 0], ["Pu", "1f", 0, 0.5, 0.5], ["Sn", "1g", 0.5, 0, 0.5], ["S", "2m", 0.2263, 0, 0.703], ["S", "2n", 0.2506, 0.5, 0.2968]], "relaxed_in": "r²SCAN+rVV10", "starting_structure": "a calculated one from the Alexandria database"}, "values": {"electron_mass_mₑ": 9.0, "electron_masses_by_direction_mₑ": {"at 7° from a": 4.8, "along b": 11, "at 7° from the normal to the ab plane": 28}, "electron_density_of_states_mass_mₑ": 12, "effective_density_of_conduction_states_at_300_K_per_cm3": 9.9e+20, "distance_to_the_next_conduction_band_of_its_spin_eV": 0.0, "hole_mass_mₑ": 2.1, "hole_masses_by_direction_mₑ": {"along a": 0.96, "along b": 2.6, "normal to the ab plane": "over 50"}, "hole_density_of_states_mass_mₑ": 6.5, "effective_density_of_valence_states_at_300_K_per_cm3": 4.2e+20, "distance_to_the_next_valence_band_of_its_spin_eV": 0.06}, "ground_state": {"method": "r²SCAN+rVV10", "program": "dft", "energy_above_hull_meV_per_atom": 39, "magnetic_order": "antiferromagnetic"}, "notes_on_the_results": {"notes": ["Holes: 0.96 mₑ along a, 2.58 along b and 66 normal to the ab plane, with a harmonic mean of 2.08. Their density-of-states mass, with all bands and valleys, is 6.50 mₑ. At the edge's own wavevector, the next band of its spin lies 0.06 eV lower. Among the states within 0.1 eV of the edge, that vertical distance is no smaller.", "HSE06 leaves no gap, so the real crystal may be a semimetal without these band edges.", "The magnetic cell is twice as large as the crystal's primitive cell. That folds the bands, so the next band can be the same one, brought from another wavevector.", "The remaining notes are on the crystal's structure and ground state.", "The ground state's moments on plutonium are the spins alone, without the orbital moments that spin–orbit coupling brings. The real moments on plutonium, and their order, may be quite different, or they may vanish."]}, "run_times": {"this_property": ["r²SCAN+rVV10 single point with band energies, 6 runs (16 atoms, 120 k-points, spin-polarised): from 78 s (bands at 1 k-point) to 3.2 min (bands at 320 k-points) on 16 vCPUs (Intel Xeon), summing to 15 min.", "BoltzTraP2, band interpolation and Boltzmann transport (16 atoms, 10 bands, 544 irreducible k-points): 4 s on 4 vCPUs (AMD EPYC).", "Together these used 3.9 vCPU-hours."]}}